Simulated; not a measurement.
{"formula": "Cs3Lu2Cl9", "space_group": "R-3c", "property": "effective masses", "method": {"name": "r²SCAN+rVV10 without spin–orbit coupling or phonons, as the bare bands' conductivity masses, averaged over each edge's carriers at 300 K", "program": "The DFT code and BoltzTraP2 26.3.1"}, "notes": ["A carrier's mass is the harmonic mean over directions.", "The distance to the next band is the least at one k-point, among the states within 0.1 eV of the edge.", "A density-of-states mass gives the effective density of states at 300 K, and can lie under the conductivity mass where a band isn't parabolic.", "The remaining notes are on the crystal's structure and ground state.", "The gap of a halide in r²SCAN+rVV10 is typically 25 to 35% too narrow, by our tests."], "caution": "Some of these results are doubtful; see the notes after them.", "values": {"electron_mass_mₑ": 3.3, "electron_masses_by_direction_mₑ": {"in the ab plane": 7.5, "along c": 1.6}, "electron_density_of_states_mass_mₑ": 3.3, "effective_density_of_conduction_states_at_300_K_per_cm3": 1.5e+20, "conduction_bottom_at": "Γ", "distance_to_the_next_conduction_band_eV": 0.07, "hole_mass_mₑ": 4.5, "hole_masses_by_direction_mₑ": {"in the ab plane": 5.0, "along c": 3.8}, "hole_density_of_states_mass_mₑ": 3.5, "effective_density_of_valence_states_at_300_K_per_cm3": 1.6e+20, "valence_top_at": "Γ", "distance_to_the_next_valence_band_eV": 0.0}, "structure": {"cell": {"a": 12.796, "c": 18.019}, "sites": [["Cs", "18e", 0.3387, 0, 0.25], ["Lu", "12c", 0, 0, 0.1491], ["Cl", "18e", 0.8456, 0, 0.25], ["Cl", "36f", 0.0052, 0.1758, 0.4142]], "relaxed_in": "r²SCAN+rVV10", "starting_structure": "a calculated one from the Open Quantum Materials Database"}, "ground_state": {"method": "r²SCAN+rVV10", "program": "dft", "energy_above_hull_meV_per_atom": 0, "magnetic_order": "none"}, "notes_on_the_results": {"on_the_method": {"known_error": "We have no test on bands as narrow as its electrons' and holes', whose masses depend strongly on the functional, and whose real carriers often hop as small polarons."}}, "run_times": {"this_property": ["r²SCAN+rVV10 single point with band energies, 5 runs (28 atoms, 3×3×3 k-mesh): from 11 s (bands at 14 k-points) to 2.0 min (bands at 320 k-points) on 16 vCPUs (AMD EPYC), summing to 6.3 min.", "BoltzTraP2, band interpolation and Boltzmann transport (28 atoms, 20 bands, 190 irreducible k-points): 4 s on 4 vCPUs (AMD EPYC).", "Together these used 1.7 vCPU-hours."]}}